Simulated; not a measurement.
{"formula": "Y2SbO2", "space_group": "I4/mmm", "property": "Bader charges", "method": {"name": "r²SCAN, with Bader's analysis of the density", "program": "our DFT code", "known_error": "In our tests on over 100 crystals, our DFT code's and VASP's mean charges of an element differed by 0.01 e in the median, and by about 0.3 e at most, in perchlorates, where our DFT code's match a calculation with all the electrons."}, "notes": ["A Bader charge is not an oxidation state: in a salt it's usually smaller, and in an alloy it also counts how the atoms share the space.", "Our own script averages the atoms' charges, and gives any maximum of the density on a bond between two like atoms of a non-metal or metalloid to those atoms.", "Electrons between the atoms, as in an electride, count as an atom's unless the density has a maximum there.", "The values leave out spin–orbit coupling."], "values": {"mean_charges_e": {"Y": 2.1, "Sb": -1.33, "O": -1.43}, "mean_basin_volumes_Å3": {"Y": 14.2, "Sb": 43.3, "O": 13.2}}, "structure": {"cell": {"a": 3.841, "c": 13.294}, "sites": [["Y", "4e", 0, 0, 0.3336], ["Sb", "2a", 0, 0, 0], ["O", "4d", 0, 0.5, 0.25]], "relaxed_in": "r²SCAN", "starting_structure": "a calculated one from the Alexandria database"}, "ground_state": {"method": "r²SCAN", "program": "our DFT code", "energy_above_hull_meV_per_atom": 0, "magnetic_order": "none"}, "run_times": {"this_property": ["Our DFT code, r²SCAN single point with Bader charges (5 atoms, 972 k-points): 9 s on 4 vCPUs (AMD EPYC)."]}}